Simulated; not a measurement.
{"formula": "NdMnPO", "space_group": "P4/nmm", "property": "effective masses", "method": {"name": "r²SCAN without spin–orbit coupling or phonons, as the bare bands' conductivity masses, averaged over each edge's carriers at 300 K", "program": "Our DFT code and BoltzTraP2 26.3.1", "known_error": "We have no test on magnets or on bands as narrow as its electrons', whose masses depend strongly on the functional, and whose real carriers often hop as small polarons."}, "notes": ["A carrier's mass is the harmonic mean over directions.", "The distance to the next band is the least at one k-point, among the states within 0.1 eV of the edge.", "Real 4f levels, which are left out, can lie within the gap, and then take the place of a band edge.", "The moments are held in their order, which a real crystal may have lost at 300 K. Another order, even of nearly the same energy, can halve or double a heavy mass.", "The remaining notes are on the crystal's structure and ground state.", "Nd is calculated as trivalent, with its 4f electrons held in the core, so their moment and levels are left out. Its PAW file is pslibrary's, regenerated with an added f projector that was set by agreement with VASP.", "r²SCAN can choose the wrong magnetic order, or give one to a crystal that really has none."], "caution": "Some of these results are doubtful; see the notes after them.", "structure": {"origin_choice": 2, "cell": {"a": 4.005, "c": 8.728}, "sites": [["Nd", "2c", 0.25, 0.25, 0.3634], ["Mn", "2a", 0.75, 0.25, 0], ["P", "2c", 0.25, 0.25, 0.8416], ["O", "2b", 0.75, 0.25, 0.5]], "relaxed_in": "r²SCAN", "starting_structure": "a calculated one from the Materials Project"}, "values": {"electron_mass_mₑ": 4.0, "electron_masses_by_direction_mₑ": {"in the ab plane": 2.8, "along c": 43}, "electron_density_of_states_mass_mₑ": 9.7, "effective_density_of_conduction_states_at_300_K_per_cm3": 7.5e+20, "conduction_bottom_at": "A", "distance_to_the_next_conduction_band_of_its_spin_eV": 0.0, "hole_mass_mₑ": 1.1, "hole_masses_by_direction_mₑ": {"in the ab plane": 0.75, "along c": 16}, "hole_density_of_states_mass_mₑ": 3.0, "effective_density_of_valence_states_at_300_K_per_cm3": 1.3e+20, "valence_top_at": "Γ", "distance_to_the_next_valence_band_of_its_spin_eV": 0.0}, "ground_state": {"method": "r²SCAN", "program": "our DFT code", "energy_above_hull_meV_per_atom": 0, "magnetic_order_without_4f_moments": "antiferromagnetic"}, "notes_on_the_results": {"notes": ["Two bands of one spin meet at the conduction bottom.", "Two bands of one spin meet at the valence top.", "The gap of these bands, 0.85 eV, is well under HSE06's, 1.71, but HSE06 can overstate the gaps of such compounds, so either may be the nearer.", "The remaining notes are on the crystal's structure and ground state.", "Without a U, the gap in r²SCAN of a compound with moments on an open d shell can be several times too narrow."]}, "run_times": {"this_property": ["Our DFT code, r²SCAN single point with band energies, 2 runs (8 atoms, 294 k-points, spin-polarised): 23 s (bands at 2 k-points) and 26 s (bands at 50 k-points) on 4 vCPUs (AMD EPYC).", "Our DFT code, r²SCAN single point with band energies, 5 runs (8 atoms, 294 k-points, spin-polarised): from 16 s (bands at 231 k-points) to 23 s (bands at 320 k-points) on 16 vCPUs (AMD EPYC), summing to 95 s.", "BoltzTraP2, band interpolation and Boltzmann transport (8 atoms, 10 bands, 704 irreducible k-points): 27 s on 4 vCPUs (AMD EPYC).", "Together these used 30 vCPU-minutes."]}}